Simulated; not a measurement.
{"formula": "NaPbSI", "space_group": "R3m", "property": "refractive index and optical absorption", "method": {"name": "r²SCAN with spin–orbit coupling, by independent particles, with the shift that would give HSE06's gap without the coupling, and without excitons, local fields or phonons", "program": "dft", "known_error": "In our tests it missed 15 measured gaps of compounds of Tl, Pb or Bi by 0.4 eV on average, mostly too low, and eight refractive indices were 4% too high."}, "notes": ["Each transition is smeared by 0.1 eV, which limits how well an onset is placed.", "In our tests on five halides of Tl or Pb, HSE06's gap with the coupling was 0.4 to 1.0 eV narrower than the measured one.", "The remaining notes are on the crystal's structure and ground state.", "Without spin–orbit coupling, the gap in r²SCAN+rVV10 of a halide of Tl or Pb is typically about 10% too narrow.", "With spin–orbit coupling a gap in r²SCAN+rVV10 is usually too narrow, so it needn't be nearer the real one than the gap without."], "values": {"refractive_index_at_long_wavelengths": 2.53, "electronic_permittivity": 6.38, "refractive_index_at_589_nm": 2.83, "refractive_index_at_589_nm_by_polarisation": {"across c": 2.87, "along c": 2.73}, "birefringence_at_long_wavelengths": 0.065, "birefringence_at_589_nm": 0.143, "abbe_number": null, "onset_of_direct_absorption_at_1_per_μm_eV": 2.38, "onset_above_band_gap_eV": 0.01, "onset_of_direct_absorption_at_10_per_μm_eV": 2.81, "direct_absorption_at_589_nm_per_μm": 0, "efficiency_of_an_ideal_solar_cell_0.5_μm_thick_by_direct_absorption_percent": 14.5}, "structure": {"cell": {"a": 4.256, "c": 22.361}, "sites": [["Na", "3a", 0, 0, 0], ["Pb", "3a", 0, 0, 0.4699], ["S", "3a", 0, 0, 0.7385], ["I", "3a", 0, 0, 0.2438]], "relaxed_in": "r²SCAN+rVV10", "starting_structure": "a calculated one from the Alexandria database"}, "ground_state": {"method": "r²SCAN+rVV10", "program": "dft", "energy_above_hull_meV_per_atom": 48, "magnetic_order": "none"}, "notes_on_the_results": {"notes": ["Every transition is moved up by 0.29 eV, which without the coupling would make the least direct gap 3.06 eV, as in HSE06. The coupling narrows r²SCAN's least direct gap by 0.67 eV, to 2.09 eV, which the shift makes 2.38 eV. It narrows r²SCAN's band gap by 0.54 eV, and the same change turns the 2.92 eV in HSE06 into 2.38 eV.", "Up to 9 eV, the mean ε₂, smoothed by 0.1 eV, has peaks of 8.5 at 3.8 eV and 11 at 5.0 eV.", "The mean index rises by 0.3328 from 656 to 486 nm, for an Abbe number of 5.5, which doesn't count, since the crystal absorbs at or near those wavelengths.", "Sunlight (AM1.5G) offers 7.8 mA/cm² above the band gap of 2.38 eV, of which a film 500 nm thick on a mirror, with no reflection at its front, absorbs 7.6. With only the radiative loss of a perfect absorber with that gap, a film's efficiency would be 14.5%.", "Without the coupling, by the same functional and shift, absorption would reach 1 per μm at 3.06 eV, which is 0.14 eV above its band gap of 2.92 eV; the index at 589 nm would be 2.64; the Abbe number would be 9.6; a film's efficiency would be 3.5%."]}, "run_times": {"this_property": ["r²SCAN single point, 2 runs (4 atoms): 5 s (81 k-points) and 9 s (392 k-points) on 4 vCPUs (Intel Xeon).", "r²SCAN single point with band energies, 3 runs (4 atoms, 81 k-points): from 6 s (bands at 15 k-points) to 10 s (bands at 69 k-points) on 4 vCPUs (Intel Xeon), summing to 23 s.", "HSE06 single point with band energies (4 atoms, 81 k-points, bands at 7 k-points): 10 s on 16 vCPUs (Intel Xeon).", "r²SCAN+SOC single point with band energies (4 atoms, 81 k-points, with a search for the band edges over many further k-points): 11 s on 16 vCPUs (Intel Xeon).", "r²SCAN+SOC single point with independent-particle optics (4 atoms, 196 k-points, 24,500-point k-mesh for the optics, 90 bands): 6.6 min on 16 vCPUs (Intel Xeon).", "r²SCAN single point with independent-particle optics (4 atoms, 196 k-points, 24,500-point k-mesh for the optics, 45 bands): 91 s on 16 vCPUs (Intel Xeon).", "r²SCAN single point with independent-particle optics (4 atoms, 196 k-points, 45 bands, k·p interpolation between the k-points): 25 s on 4 vCPUs (Intel Xeon).", "Together these used 2.3 vCPU-hours."]}}